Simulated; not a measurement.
{"formula": "Na2NpF6", "space_group": "C2", "property": "refractive index and optical absorption", "method": {"name": "r²SCAN by independent particles, moved to HSE06's gap, without excitons, local fields, phonons or spin–orbit coupling", "program": "dft", "known_error": "We have no test on magnets, and in our tests on 54 other crystals with direct gaps over 1.2 eV, it missed the refractive index measured below the gap by 3% on average."}, "notes": ["Spin–orbit coupling, which is left out, splits a partly filled f shell, and may change the gap and this spectrum markedly.", "The onsets share the error of HSE06's gap. We have no test on such magnets, and in our tests on four magnetic dioxides of actinides HSE06 missed the measured gap by 0.3 eV on average.", "The remaining notes are on the crystal's structure and ground state.", "A partly filled 5f shell has several states in r²SCAN, and a calculation can end in one that is up to 0.1 eV per atom above the lowest, with another gap and another ranking of the magnetic orders. An order of the 5f electrons can distort a crystal far more here than it really does: in our tests it strained a cubic one by 3.5%.", "The ground state's moments on neptunium are the spins alone, without the orbital moments that spin–orbit coupling brings. The real moments on neptunium, and their order, may be quite different, or they may vanish.", "r²SCAN puts the filled 5f levels of neptunium too high and the empty ones too low, so the real gap may be much wider than r²SCAN's, as it was by 1.5 to 2 eV in our tests of three dioxides.", "r²SCAN can choose the wrong magnetic order, or give one to a crystal that really has none."], "caution": "Some of these results are doubtful; see the notes after them.", "structure": {"cell": {"a": 12.62, "b": 5.933, "c": 7.384, "beta": 125.78}, "sites": [["Na", "4c", 0.1664, 0, 0.1655], ["Na", "4c", 0.1667, 0.0013, 0.6987], ["Np", "4c", 0.0068, 0.5014, 0.2568], ["F", "2a", 0, 0.2518, 0], ["F", "2b", 0, 0.2515, 0.5], ["F", "4c", 0.0019, 0.8773, 0.7547], ["F", "4c", 0.1249, 0.6253, 0.1226], ["F", "4c", 0.1245, 0.628, 0.6269], ["F", "4c", 0.1863, 0.3144, 0.9355], ["F", "4c", 0.1913, 0.3157, 0.4419]], "relaxed_in": "r²SCAN", "starting_structure": "a calculated one from the Alexandria database"}, "values": {"refractive_index_at_long_wavelengths": 1.53, "electronic_permittivity": 2.35, "refractive_index_at_589_nm": 1.55, "refractive_index_at_589_nm_by_polarisation": {"at 21° from b": 1.54, "at 41° from a": 1.54, "along c": 1.56}, "birefringence_at_long_wavelengths": 0.013, "birefringence_at_589_nm": 0.014, "abbe_number": 65, "onset_of_direct_absorption_at_1_per_μm_eV": 4.09, "onset_above_band_gap_eV": 0.01, "onset_of_direct_absorption_at_10_per_μm_eV": 6.55, "direct_absorption_at_589_nm_per_μm": 0, "efficiency_of_an_ideal_solar_cell_0.5_μm_thick_by_direct_absorption_percent": 0.0}, "ground_state": {"method": "r²SCAN", "program": "dft", "energy_above_hull_meV_per_atom": 6, "magnetic_order": "antiferromagnetic", "kind_of_order_is_decided_in_this_method": false}, "notes_on_the_results": {"notes": ["Every transition is moved up by 2.43 eV, which makes the least direct gap 4.08 eV, as in HSE06. That is also its band gap, to within 0.02 eV.", "The transition across r²SCAN's least direct gap is forbidden or nearly so: its Kane energy 2|p|²/m is under 0.01 eV. No transition at that point up to 3.0 eV higher has a mean Kane energy of 1 eV.", "Some polarisation reaches 1 per μm at 4.08 eV, and at 4.26 eV all of them do, a spread of 0.17 eV. The first polarisation lies at 13° from c and the last nearly perpendicular to the bc plane, 83° apart. In between, the strongest absorption falls back to 1.2 per μm, at 4.25 eV.", "Up to 11 eV, the mean ε₂, smoothed by 0.1 eV, has peaks of 1.3 at 8.0 eV, 1.1 at 9.0 eV and 1.0 at 10.5 eV.", "The shift exceeds the gap that it corrects, so the strength of the absorption near the edge is uncertain. Where that absorption is strong, the index is uncertain too, even at long wavelengths. In a magnet one shift for all transitions is crude, and those within an ion's own shell, which colour many such crystals, are missing. With Np, spin–orbit coupling could lower the edge by anything from almost nothing to about 1.2 eV, and no value from this spectrum is corrected for that. If p, d or f levels of Np form a band edge, spin–orbit coupling mixes them, which can brighten a weak or forbidden transition, though not one that parity forbids, and can shrink the spread between polarisations. r²SCAN misplaces the f levels of Np, so the transitions from or to them are unreliable.", "The remaining notes are on the crystal's structure and ground state.", "The crystal's relaxation began in space group P321 with 9 atoms in the primitive cell, and didn't keep that symmetry.", "The crystal lies 6 meV per atom above another structure of this formula, one from our own calculations in space group Immm.", "The magnetic order is undecided, since the lowest states are too close to rank with confidence."]}, "run_times": {"this_property": ["HSE06 single point with band energies, 2 runs (36 atoms, 18 k-points, bands at 7 k-points, spin-polarised): 72 min to 2.0 h each on 16 vCPUs (AMD EPYC).", "PBEsol+U single point, 2 runs (36 atoms, 8 k-points, spin-polarised): 29 s to 1.8 min each on 4 vCPUs (Intel Xeon).", "PBEsol+U search for the lowest filling of the orbitals (36 atoms, 8 k-points, spin-polarised, light settings): 4.4 min on 4 vCPUs (AMD EPYC).", "r²SCAN single point with independent-particle optics, 2 runs (36 atoms, 144 k-points, spin-polarised): 6.7 min (1 k-point for the optics, 98 empty bands) and 96 min (148 empty bands, k·p interpolation between the k-points) on 16 vCPUs (AMD EPYC).", "Together these used 79 vCPU-hours."]}}